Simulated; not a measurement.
{"series": "Capture at the (+2/+1) level of Ir on a cation's site, in several hosts", "what_changes": "the host", "about": "These values are gathered from the members' own records, and the series may have further members that aren't given here. A pair of members is compared in the methods that have both. The methods disagree on it if two put it in opposite orders, each by more than any stated margin, and it's otherwise too close to tell if one is within that margin. Signs are counted likewise. A percentage is null where the mean size is within the margin. Agreement between methods doesn't show that they're right.", "quantities": [{"quantity": "the level above the valence band, in eV", "methods_and_checks": ["DFT, in supercells of 120 to 224 sites, with the screened hybrid HSE06, r²SCAN with 1/ε∞ of exact exchange (DD-r²SCAN), the middle-range hybrid HISS and plain r²SCAN. Each has its own band edges and its own curves, along the line between the two charges' minima. A small v is a vacancy. HSE06's levels passed their lab check, missing 55 measured ones, mostly in Si, Ge and GaN, by 0.13 eV on average (10% of the gap), while HISS's and r²SCAN's failed it. HSE06's differences within a host missed by 0.14 eV, nearly their own mean size, its only three in oxides were about 0.4 eV too shallow, and no gate oxide or silicon nitride was checked."], "members": [{"member": "Ir_Ga in In₀.₅Ga₀.₅As, with In and Ga in alternate (001) planes (the real alloy is mostly random)", "note": "It's outside the gap in r²SCAN.", "HSE06": 0.04, "DD-r²SCAN": 0.08, "HISS": 0.05, "r²SCAN": -0.03}, {"member": "Ir_Ga in zinc-blende GaAs", "HSE06": 0.11, "DD-r²SCAN": 0.13, "r²SCAN": 0.03}, {"member": "Ir_In in zinc-blende InP", "DD-r²SCAN": 0.35, "HISS": 0.35, "r²SCAN": 0.19}, {"member": "Ir_Cd in zinc-blende CdTe", "note": "Its own record has further notes.", "HSE06": 0.09, "DD-r²SCAN": 0.19, "HISS": 0.05, "r²SCAN": 0.03}, {"member": "Ir_Ga in zinc-blende GaP", "HISS": 0.24, "r²SCAN": 0.09}, {"member": "Ir_Zn in wurtzite ZnO", "HSE06": 1.51, "DD-r²SCAN": 1.8, "HISS": 1.82, "r²SCAN": 0.72}, {"member": "Ir_In in bixbyite In₂O₃", "note": "It lies on site 1 of In's 2 kinds (6 O at a mean 2.18 Å in the crystal).", "HSE06": 1.16, "DD-r²SCAN": 1.58, "HISS": 1.46, "r²SCAN": 0.68}, {"member": "Ir_Sn in rutile SnO₂", "note": "It's outside the gap in r²SCAN.", "DD-r²SCAN": 0.58, "HISS": 0.48, "r²SCAN": -0.19}, {"member": "Ir_Ga in crystalline InGaZnO₄, with Ga and Zn ordered in rows", "note": "Its own record has further notes.", "HSE06": 1.34, "DD-r²SCAN": 1.76, "HISS": 1.69, "r²SCAN": 0.56}, {"member": "Ir_Ga in wurtzite GaN", "HSE06": 1.36, "DD-r²SCAN": 1.53, "HISS": 1.56, "r²SCAN": 0.94}, {"member": "Ir_Ti in tetragonal SrTiO₃", "note": "Its own record has further notes.", "HSE06": 1.28, "DD-r²SCAN": 1.49, "HISS": 1.5, "r²SCAN": 0.87}, {"member": "Ir_Ti in rutile TiO₂", "note": "Its own record has further notes.", "HSE06": 1.02, "DD-r²SCAN": 1.1}, {"member": "Ir_Ga in β-Ga₂O₃", "note": "It lies on site 2 of Ga's 2 kinds (6 O at a mean 2.00 Å in the crystal).", "HSE06": 1.07, "DD-r²SCAN": 1.62, "HISS": 1.42, "r²SCAN": 0.5}, {"member": "Ir_Zr in monoclinic ZrO₂", "note": "Its own record has further notes.", "HSE06": 1.1, "DD-r²SCAN": 1.41, "HISS": 1.33, "r²SCAN": 0.64}, {"member": "Ir_Al in wurtzite AlN", "HSE06": 1.59, "DD-r²SCAN": 1.97, "HISS": 1.88, "r²SCAN": 1.13}, {"member": "Ir_Hf in monoclinic HfO₂", "note": "Its own record has further notes.", "HSE06": 0.9, "DD-r²SCAN": 1.26, "HISS": 1.13, "r²SCAN": 0.44}, {"member": "Ir_Si in α-quartz SiO₂", "note": "Its own record has further notes. It's outside the gap in r²SCAN.", "DD-r²SCAN": 1.34, "HISS": 0.43}, {"member": "Ir_Al in α-Al₂O₃", "HSE06": 1.11, "DD-r²SCAN": 1.93, "HISS": 1.47, "r²SCAN": 0.59}]}, {"quantity": "the mean of the two charges' relaxation energies, in eV", "methods_and_checks": ["DFT, in supercells of 120 to 224 sites, with the screened hybrid HSE06, r²SCAN with 1/ε∞ of exact exchange (DD-r²SCAN), the middle-range hybrid HISS and plain r²SCAN. Each has its own band edges and its own curves, along the line between the two charges' minima. A small v is a vacancy. These missed their lab check: 20 in HSE06, mostly in GaN, were too large by 0.17 eV on average (53% of their mean), as an offset and not a factor, though changes within a host were good to 28%."], "members": [{"member": "Ir_Ga in In₀.₅Ga₀.₅As, with In and Ga in alternate (001) planes (the real alloy is mostly random)"}, {"member": "Ir_Ga in zinc-blende GaAs"}, {"member": "Ir_In in zinc-blende InP", "HISS": 0.22}, {"member": "Ir_Cd in zinc-blende CdTe", "note": "Its own record has further notes.", "HISS": 0.28, "r²SCAN": 0.16}, {"member": "Ir_Ga in zinc-blende GaP", "HSE06": 0.19, "r²SCAN": 0.16}, {"member": "Ir_Zn in wurtzite ZnO", "note": "r²SCAN's rests on an extended curve.", "HSE06": 1.06, "DD-r²SCAN": 1.11, "HISS": 1.17, "r²SCAN": 0.9}, {"member": "Ir_In in bixbyite In₂O₃", "note": "It lies on site 1 of In's 2 kinds (6 O at a mean 2.18 Å in the crystal).", "HSE06": 0.76, "DD-r²SCAN": 0.81, "HISS": 0.88, "r²SCAN": 0.62}, {"member": "Ir_Sn in rutile SnO₂", "note": "r²SCAN's rests on an extended curve.", "HISS": 0.84, "r²SCAN": 0.58}, {"member": "Ir_Ga in crystalline InGaZnO₄, with Ga and Zn ordered in rows", "note": "Its own record has further notes.", "DD-r²SCAN": 1.3, "HISS": 1.37}, {"member": "Ir_Ga in wurtzite GaN", "HSE06": 0.64, "r²SCAN": 0.56}, {"member": "Ir_Ti in tetragonal SrTiO₃", "note": "Its own record has further notes.", "HSE06": 0.88, "DD-r²SCAN": 0.88, "HISS": 0.97, "r²SCAN": 0.75}, {"member": "Ir_Ti in rutile TiO₂", "note": "Its own record has further notes.", "HSE06": 0.84, "DD-r²SCAN": 0.82, "HISS": 0.92}, {"member": "Ir_Ga in β-Ga₂O₃", "note": "It lies on site 2 of Ga's 2 kinds (6 O at a mean 2.00 Å in the crystal).", "HSE06": 0.77, "DD-r²SCAN": 0.82, "HISS": 0.86, "r²SCAN": 0.68}, {"member": "Ir_Zr in monoclinic ZrO₂", "note": "Its own record has further notes.", "HSE06": 0.85, "DD-r²SCAN": 0.86, "HISS": 0.92}, {"member": "Ir_Al in wurtzite AlN", "HSE06": 0.76, "DD-r²SCAN": 0.79, "HISS": 0.83}, {"member": "Ir_Hf in monoclinic HfO₂", "note": "Its own record has further notes.", "HSE06": 0.81, "DD-r²SCAN": 0.86, "HISS": 0.9, "r²SCAN": 0.68}, {"member": "Ir_Si in α-quartz SiO₂", "note": "Its own record has further notes. r²SCAN's rests on an extended curve.", "HSE06": 1.1, "DD-r²SCAN": 1.23}, {"member": "Ir_Al in α-Al₂O₃", "HSE06": 0.99, "DD-r²SCAN": 1.08, "HISS": 1.08, "r²SCAN": 0.89}]}, {"quantity": "the classical barrier to capturing an electron, in eV, where the level is in the gap and the curves give one under 2.5", "methods_and_checks": ["DFT, in supercells of 120 to 224 sites, with the screened hybrid HSE06, r²SCAN with 1/ε∞ of exact exchange (DD-r²SCAN), the middle-range hybrid HISS and plain r²SCAN. Each has its own band edges and its own curves, along the line between the two charges' minima. A small v is a vacancy. These missed their lab check: half of 16 in HSE06 were 0.12 to 2.3 eV where the measured activation energy is under 0.09, so a high one doesn't show that the real capture is slow."], "members": [{"member": "Ir_Ga in In₀.₅Ga₀.₅As, with In and Ga in alternate (001) planes (the real alloy is mostly random)", "note": "HSE06's, DD-r²SCAN's and HISS's rest on an extended curve."}, {"member": "Ir_Ga in zinc-blende GaAs", "note": "HSE06's, DD-r²SCAN's and r²SCAN's rest on an extended curve."}, {"member": "Ir_In in zinc-blende InP", "note": "HSE06's, DD-r²SCAN's, HISS's and r²SCAN's rest on an extended curve."}, {"member": "Ir_Cd in zinc-blende CdTe", "note": "Its own record has further notes. HSE06's, DD-r²SCAN's, HISS's and r²SCAN's rest on an extended curve."}, {"member": "Ir_Ga in zinc-blende GaP", "note": "HSE06's is over 2.5."}, {"member": "Ir_Zn in wurtzite ZnO", "note": "DD-r²SCAN's and r²SCAN's rest on an extended curve.", "HSE06": 0.0, "DD-r²SCAN": 0.05, "HISS": 0.04, "r²SCAN": 0.04}, {"member": "Ir_In in bixbyite In₂O₃", "note": "It lies on site 1 of In's 2 kinds (6 O at a mean 2.18 Å in the crystal). HSE06's, DD-r²SCAN's, HISS's and r²SCAN's rest on an extended curve.", "r²SCAN": 0.04}, {"member": "Ir_Sn in rutile SnO₂"}, {"member": "Ir_Ga in crystalline InGaZnO₄, with Ga and Zn ordered in rows", "note": "Its own record has further notes. HSE06's and r²SCAN's rest on an extended curve.", "HSE06": 0.03, "r²SCAN": 0.01}, {"member": "Ir_Ga in wurtzite GaN", "note": "HSE06's, DD-r²SCAN's, HISS's and r²SCAN's rest on an extended curve."}, {"member": "Ir_Ti in tetragonal SrTiO₃", "note": "Its own record has further notes. HSE06's, DD-r²SCAN's, HISS's and r²SCAN's rest on an extended curve."}, {"member": "Ir_Ti in rutile TiO₂", "note": "Its own record has further notes. HSE06's, DD-r²SCAN's and r²SCAN's rest on an extended curve."}, {"member": "Ir_Ga in β-Ga₂O₃", "note": "It lies on site 2 of Ga's 2 kinds (6 O at a mean 2.00 Å in the crystal)."}, {"member": "Ir_Zr in monoclinic ZrO₂", "note": "Its own record has further notes. HSE06's is over 2.5."}, {"member": "Ir_Al in wurtzite AlN", "note": "HSE06's is over 2.5."}, {"member": "Ir_Hf in monoclinic HfO₂", "note": "Its own record has further notes. HSE06's is over 2.5."}, {"member": "Ir_Si in α-quartz SiO₂", "note": "Its own record has further notes. HSE06's is over 2.5."}, {"member": "Ir_Al in α-Al₂O₃", "note": "HSE06's is over 2.5."}]}, {"quantity": "the classical barrier to capturing a hole, in eV, where the level is in the gap and the curves give one under 2.5", "methods_and_checks": ["DFT, in supercells of 120 to 224 sites, with the screened hybrid HSE06, r²SCAN with 1/ε∞ of exact exchange (DD-r²SCAN), the middle-range hybrid HISS and plain r²SCAN. Each has its own band edges and its own curves, along the line between the two charges' minima. A small v is a vacancy. These missed their lab check: half of 16 in HSE06 were 0.12 to 2.3 eV where the measured activation energy is under 0.09, so a high one doesn't show that the real capture is slow."], "members": [{"member": "Ir_Ga in In₀.₅Ga₀.₅As, with In and Ga in alternate (001) planes (the real alloy is mostly random)", "HSE06": 0.02, "DD-r²SCAN": 0.01, "HISS": 0.03}, {"member": "Ir_Ga in zinc-blende GaAs", "HSE06": 0.0, "DD-r²SCAN": 0.0, "HISS": 0.0, "r²SCAN": 0.02}, {"member": "Ir_In in zinc-blende InP", "HSE06": 0.03, "DD-r²SCAN": 0.06, "HISS": 0.03, "r²SCAN": 0.0}, {"member": "Ir_Cd in zinc-blende CdTe", "note": "Its own record has further notes.", "HSE06": 0.02, "DD-r²SCAN": 0.0, "HISS": 0.05, "r²SCAN": 0.03}, {"member": "Ir_Ga in zinc-blende GaP", "HSE06": 0.0, "DD-r²SCAN": 0.01, "HISS": 0.0, "r²SCAN": 0.01}, {"member": "Ir_Zn in wurtzite ZnO", "note": "DD-r²SCAN's and HISS's rest on an extended curve.", "HSE06": 0.07, "HISS": 0.09, "r²SCAN": 0.01}, {"member": "Ir_In in bixbyite In₂O₃", "note": "It lies on site 1 of In's 2 kinds (6 O at a mean 2.18 Å in the crystal). HSE06's, DD-r²SCAN's, HISS's and r²SCAN's rest on an extended curve.", "HSE06": 0.09, "r²SCAN": 0.01}, {"member": "Ir_Sn in rutile SnO₂", "HSE06": 0.06, "DD-r²SCAN": 0.01, "HISS": 0.03}, {"member": "Ir_Ga in crystalline InGaZnO₄, with Ga and Zn ordered in rows", "note": "Its own record has further notes.", "HSE06": 0.01, "DD-r²SCAN": 0.07, "HISS": 0.03, "r²SCAN": 0.04}, {"member": "Ir_Ga in wurtzite GaN", "r²SCAN": 0.08}, {"member": "Ir_Ti in tetragonal SrTiO₃", "note": "Its own record has further notes. r²SCAN's rests on an extended curve.", "HSE06": 0.05, "HISS": 0.09, "r²SCAN": 0.01}, {"member": "Ir_Ti in rutile TiO₂", "note": "Its own record has further notes. DD-r²SCAN's rests on an extended curve.", "HSE06": 0.01, "DD-r²SCAN": 0.03, "HISS": 0.04, "r²SCAN": 0.01}, {"member": "Ir_Ga in β-Ga₂O₃", "note": "It lies on site 2 of Ga's 2 kinds (6 O at a mean 2.00 Å in the crystal).", "HSE06": 0.03, "r²SCAN": 0.01}, {"member": "Ir_Zr in monoclinic ZrO₂", "note": "Its own record has further notes.", "HSE06": 0.03, "HISS": 0.06, "r²SCAN": 0.0}, {"member": "Ir_Al in wurtzite AlN", "r²SCAN": 0.08}, {"member": "Ir_Hf in monoclinic HfO₂", "note": "Its own record has further notes.", "HSE06": 0.01, "DD-r²SCAN": 0.07, "HISS": 0.02, "r²SCAN": 0.02}, {"member": "Ir_Si in α-quartz SiO₂", "note": "Its own record has further notes. DD-r²SCAN's rests on an extended curve.", "DD-r²SCAN": 0.0}, {"member": "Ir_Al in α-Al₂O₃", "note": "HSE06's, DD-r²SCAN's and HISS's rest on an extended curve.", "HSE06": 0.01, "HISS": 0.04, "r²SCAN": 0.02}]}]}